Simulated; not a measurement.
{"formula": "ScTi2Ru", "space_group": "Immm", "property": "relaxed structure and formation energy", "method": {"name": "r²SCAN", "program": "dft", "known_error": "On alloys and other crystals with few anions or none in our tests, it missed measured formation enthalpies by 0.05 eV per atom and volumes by 1.5% on average."}, "notes": ["A learned potential took the relaxation's first steps, and DFT finished it. No distortion of lower symmetry was looked for, except any that an order of spins or orbitals brings, so the crystal may be unstable against one.", "The hull is built from a list of measured and predicted phases of these elements, in the same method. Most of those were relaxed by a learned potential and then loosely by DFT, which in a few left the potential's cell as it was.", "In our tests the cohesive energies of 22 transition metals missed by 0.4 eV per atom on average, and a compound carries its elements' errors in proportion.", "The states at the Fermi level are averaged over about 0.1 eV.", "Our list of phases has no other structure of this formula, so none was compared."], "structure": {"cell": {"a": 3.153, "b": 4.652, "c": 9.393}, "sites": [["Sc", "2a", 0, 0, 0], ["Ti", "4j", 0.5, 0, 0.2852], ["Ru", "2c", 0.5, 0.5, 0]], "relaxed_in": "r²SCAN", "before_relaxation": {"source": "a calculated one from the Alexandria database", "space_group": "Immm", "cell": {"a": 3.153, "b": 4.658, "c": 9.424}, "sites": [["Sc", "2a", 0, 0, 0], ["Ti", "4j", 0.5, 0, 0.2833], ["Ru", "2c", 0.5, 0.5, 0]]}}, "values": {"formation_energy_eV_per_atom": -0.393, "energy_above_hull_meV_per_atom": 37, "cohesive_energy_eV_per_atom": 5.32, "band_gap_eV": 0.0, "states_at_fermi_level_per_eV_per_atom": 0.67, "unenhanced_sommerfeld_coefficient_mJ_per_K2_per_mol_of_atoms": 1.58, "density_g_per_cm3": 5.83, "volume_Å3_per_atom": 17.22, "magnetic_order": "none", "dimensions_of_bonding": 3, "is_polar": false, "nearest_neighbours_Å": {"Ti–Ru": 2.56, "Sc–Ru": 2.81}, "neighbours": {"Sc": "4 Ru at 2.81 Å, 8 Ti (4 at 3.08 and 4 at 3.11 Å) and 2 Sc at 3.15 Å", "Ti": "2 Ru at 2.56 Å (76° apart), 6 Ti (4 at 2.89 and 2 at 3.15 Å) and 4 Sc (2 at 3.08 and 2 at 3.11 Å)", "Ru": "4 Ti at 2.56 Å, 4 Sc at 2.81 Å and 2 Ru at 3.15 Å"}, "lowest_mixture_of_other_formulas": [{"formula": "Ti2Ru", "space_group": "Cmcm", "share_of_atoms": 0.75, "formation_energy_eV_per_atom": -0.573, "structure_is_from": "OQMD"}, {"formula": "Sc", "share_of_atoms": 0.25}], "energy_above_that_mixture_meV_per_atom": 37}, "notes_on_the_results": {"notes": ["The formation energy is relative to hcp Sc (ferromagnetic in r²SCAN, unlike the real metal; the moments lower it by about 40 meV per atom), ω-Ti (lower in r²SCAN than its usual form) and hcp Ru.", "No lower state came from starting with parallel or opposed spins."]}, "run_times": {"relaxation_and_ground_state": ["The learned potential PET-MAD, first guess at the structure, which DFT may not use (4 atoms): 12 s on 4 vCPUs (AMD EPYC).", "r²SCAN single point, 11 runs: from 4 s (4 atoms, 480 k-points, light settings) to 2.0 min (8 atoms, 240 k-points, spin-polarised, light settings) on 4 vCPUs (AMD EPYC), summing to 6.5 min.", "r²SCAN relaxation (4 atoms, 540 k-points, 8 steps): 27 s on 4 vCPUs (AMD EPYC).", "r²SCAN relaxation (4 atoms, 3,000 k-points, 7 steps): 26 s on 16 vCPUs (AMD EPYC).", "r²SCAN single point with band energies (4 atoms, 648 k-points, bands at 478 k-points): 18 s on 4 vCPUs (AMD EPYC).", "Together these used 37 vCPU-minutes."]}}